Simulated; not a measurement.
{"formula": "Tm3FeSi3", "space_group": "C2/m", "property": "plasma frequency and Fermi velocity", "method": {"name": "r²SCAN", "program": "Our DFT code and BoltzTraP2 26.3.1", "known_error": "In our tests on 28 metals, its plasma frequencies missed the measured ones by 13% in the median and were mostly too high, most of all in the magnets Fe and FeSn, at 1.7 and 2.6 times the measured."}, "notes": ["BoltzTraP2 interpolated the bands from 13329 irreducible k-points. The sums over the Fermi surface are at 300 K, without spin–orbit coupling, averaged over magnetic domains. The plasma frequency is Drude's, unscreened. All electrons are taken to have one mean free path λ, which isn't calculated. Correlations that make electrons heavier are left out.", "These are the figures of the magnetic order that is given, and can change much with that order.", "The remaining notes are on the crystal's structure and ground state.", "Tm is calculated as trivalent, with its 4f electrons held in the core, so their moment and levels are left out. Its PAW file is pslibrary's, regenerated with an added f projector that was set by agreement with VASP.", "r²SCAN puts the magnetic metals Cr, Fe and Co too low in energy beside many of their compounds, so one that has been made can seem unstable, most of all where that element is among its competing phases.", "r²SCAN can give a metal moments that are too large, or that the real one lacks, and can choose the wrong order."], "caution": "The crystal's structure or ground state is in some doubt; see the notes after the results.", "structure": {"cell": {"a": 10.324, "b": 4.131, "c": 13.37, "beta": 110.77}, "sites": [["Tm", "4i", 0.0256, 0, 0.3786], ["Tm", "4i", 0.1015, 0, 0.9208], ["Tm", "4i", 0.2474, 0, 0.2277], ["Fe", "4i", 0.2547, 0, 0.5901], ["Si", "4i", 0.362, 0, 0.4566], ["Si", "4i", 0.3856, 0, 0.9247], ["Si", "4i", 0.451, 0, 0.7625]], "relaxed_in": "r²SCAN", "starting_structure": "a calculated one from the Materials Project"}, "values": {"plasma_frequency_eV": 1.33, "rms_fermi_velocity_1e5_m_per_s": 1.68, "resistivity_times_mean_free_path_1e-16_ohm_m2": 51.0, "lowest_plasma_frequency_eV": 1.11, "highest_plasma_frequency_eV": 1.51, "resistivity_times_mean_free_path_along_best_axis_1e-16_ohm_m2": 40.5, "resistivity_times_mean_free_path_along_worst_axis_1e-16_ohm_m2": 66.8}, "ground_state": {"method": "r²SCAN", "program": "our DFT code", "energy_above_hull_meV_per_atom": 2, "magnetic_order_without_4f_moments": "antiferromagnetic"}, "notes_on_the_results": {"notes": ["The plasma frequency is 1.51 eV at 11° from a, 1.35 at 11° from the normal to the ab plane and 1.11 along b, with a root mean square of 1.33. On their own k-mesh, these sums have 0.46 states per eV and atom at the Fermi level.", "The resistivity times λ is 40.5 × 10⁻¹⁶ Ω m² at 15° from a, 52.3 at 15° from the normal to the ab plane and 66.8 along b, with a harmonic mean of 51.0.", "The remaining notes are on the crystal's structure and ground state.", "In its magnetic order, a distortion shifts atoms by up to 0.02 Å, which is averaged out in the structure that is given."]}, "run_times": {"this_property": ["Our DFT code, r²SCAN single point with band energies, 55 runs (28 atoms, 192 k-points, spin-polarised): from 2.3 min to 5.7 min (both of those: bands at 430 k-points) on 16 vCPUs (AMD EPYC), summing to 3.2 h.", "BoltzTraP2, band interpolation and Boltzmann transport, 4 runs (28 atoms, 20 bands): from 6 s (82 irreducible k-points) to 17 s (1,602 irreducible k-points) on 4 vCPUs (AMD EPYC), summing to 36 s.", "BoltzTraP2, band interpolation and Boltzmann transport, 2 runs (28 atoms, 20 bands): 44 s (4,524 irreducible k-points) and 11 min (13,329 irreducible k-points) on 32 vCPUs.", "Together these used 57 vCPU-hours."]}}